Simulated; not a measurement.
{"formula": "Ac2AgAu3", "space_group": "Pmm2", "property": "Mössbauer parameters", "of": {"nucleus": "197Au"}, "method": {"name": "r²SCAN", "program": "dft", "known_error": "Those of linear gold(I) were 11 to 38% too small, and those of square-planar gold(III) up to 1.9 mm/s off, most of all where the measured one is near zero."}, "notes": ["Spin–orbit coupling is left out, which can move the gradients at and beside Au. In our tests it moved some heavy elements' by next to nothing, and Bi's in Bi₂Se₃ by over half.", "The line was fitted to shifts from −1.47 to +2.45 mm/s, so one outside that range may be further off."], "values": {"sites": {"Au1": {"isomer_shift_mm_per_s": null, "quadrupole_splitting_mm_per_s": 3.4, "Vzz_1e21_V_per_m2": 32.1, "asymmetry": 0.09, "Vzz_axis": "along a"}, "Au2": {"isomer_shift_mm_per_s": null, "quadrupole_splitting_mm_per_s": 3.5, "Vzz_1e21_V_per_m2": 33.0, "asymmetry": 0.0, "Vzz_axis": "along a"}, "Au3": {"isomer_shift_mm_per_s": null, "quadrupole_splitting_mm_per_s": 3.22, "Vzz_1e21_V_per_m2": 30.4, "asymmetry": 0.08, "Vzz_axis": "along a"}}}, "structure": {"cell": {"a": 3.999, "b": 4.798, "c": 8.293}, "sites": [["Ac", "1a", 0, 0, 0], ["Ac", "1b", 0, 0.5, 0.4867], ["Ag", "1c", 0.5, 0, 0.6623], ["Au", "1c", 0.5, 0, 0.3311], ["Au", "1d", 0.5, 0.5, 0.1581], ["Au", "1d", 0.5, 0.5, 0.8217]], "relaxed_in": "r²SCAN", "starting_structure": "a guess, made by putting other elements into another crystal's structure, and relaxing or resizing it with learned potentials"}, "ground_state": {"method": "r²SCAN", "program": "dft", "energy_above_hull_meV_per_atom": 0, "magnetic_order": "none"}, "notes_on_the_results": {"notes": ["The parameters are for atoms at rest. Velocities are for the γ ray of 77.3 keV. The splitting has the sign of eQVzz, for the ground level's tabulated quadrupole moment Q of +547 mb (Stone, IAEA, INDC(NDS)-0833, 2021). A site's number counts its element's sites in the structure's order.", "At Au1 the isomer shift comes out as +5.44 mm/s.", "At Au2 the isomer shift comes out as +5.23 mm/s.", "At Au3 the isomer shift comes out as +5.29 mm/s.", "By Löwdin's projections in the DFT code, Au1's d orbitals hold 9.62 electrons, and dxy + dx²−y² − (dxz + dyz)/2 − dz² is −0.01, with z along the axis of Vzz; Au2's d orbitals hold 9.62 electrons, and dxy + dx²−y² − (dxz + dyz)/2 − dz² is −0.01, with z along the axis of Vzz; Au3's d orbitals hold 9.65 electrons, and dxy + dx²−y² − (dxz + dyz)/2 − dz² is −0.02, with z along the axis of Vzz. These counts move charge from anions to cations, so they compare only between sites with like neighbours, and to about 0.03 electron. A positive imbalance makes Vzz more positive, but uneven p orbitals, which aren't counted, often outweigh it.", "The isomer shift is against a source in Pt, from the density at the nucleus by a straight line that is fitted to the measured shifts of 12 sites. It misses those by nearly a fifth of their range, so the shift isn't given as a value."]}, "run_times": {"this_property": ["r²SCAN single point with electric field gradients (6 atoms, 2,352 k-points): 3.8 min on 4 vCPUs (Intel Xeon).", "r²SCAN single point with electric field gradients on a coarser k-mesh as a check (6 atoms, 1,120 k-points): 1.7 min on 4 vCPUs (Intel Xeon).", "r²SCAN single point (6 atoms, 576 k-points): 89 s on 4 vCPUs (Intel Xeon).", "Together these used 28 vCPU-minutes."]}}